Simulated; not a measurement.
{"formula": "Tl3Bi2PuTe6", "space_group": "C2/m", "property": "band gap", "method": {"name": "HSE06, without phonons or spin–orbit coupling", "program": "dft", "known_error": "We have no test on such magnets, and in our tests on four magnetic dioxides of actinides HSE06 missed the measured gap by 0.3 eV on average."}, "notes": ["Whether the gap is direct is judged in the zone of the magnetic cell, which is twice as large as the crystal's primitive cell and folds its bands.", "Spin–orbit coupling, which is left out, may narrow or close this gap.", "In our tests on 266 insulators with bismuth, it took 0.45 eV off the gap in the median, and up to 1.7.", "HSE06 with spin–orbit coupling isn't set up here for magnets.", "The remaining notes are on the crystal's structure and ground state.", "A partly filled 5f shell has several states in r²SCAN, and a calculation can end in one that is up to 0.1 eV per atom above the lowest, with another gap and another ranking of the magnetic orders.", "The ground state's band edges weren't searched for again with spin–orbit coupling, so its gap with that may be too wide. The ground state's two gaps alone don't show whether spin–orbit coupling has inverted the bands.", "r²SCAN+rVV10 can choose the wrong magnetic order, or give one to a crystal that really has none."], "caution": "The crystal's structure or ground state is in some doubt; see the notes after the results.", "structure": {"cell": {"a": 7.848, "b": 13.577, "c": 8.322, "beta": 108.19}, "sites": [["Tl", "2a", 0, 0, 0], ["Tl", "4g", 0, 0.3339, 0], ["Bi", "4h", 0, 0.1662, 0.5], ["Pu", "2d", 0, 0.5, 0.5], ["Te", "4i", 0.2399, 0, 0.7212], ["Te", "8j", 0.2415, 0.333, 0.724]], "relaxed_in": "r²SCAN+rVV10", "starting_structure": "a calculated one from the Alexandria database"}, "values": {"band_gap_eV": 1.07, "gap_type": "indirect", "least_direct_gap_eV": 1.21, "band_gap_with_spin_orbit_eV": null}, "ground_state": {"method": "r²SCAN+rVV10", "program": "dft", "energy_above_hull_meV_per_atom": 7, "band_gap_eV": 0.64, "band_gap_with_spin_orbit_eV": 0.19, "magnetic_order": "antiferromagnetic"}, "notes_on_the_results": {"notes": ["The remaining notes are on the crystal's structure and ground state.", "The ground state's moments on plutonium are the spins alone, without the orbital moments that spin–orbit coupling brings. The real moments on plutonium, and their order, may be quite different, or they may vanish.", "In its magnetic order, a distortion shifts atoms by up to 0.01 Å, which is averaged out in the structure that is given."]}, "run_times": {"this_property": ["HSE06 single point with band energies, 2 runs (24 atoms, 12 k-points, bands at 10 k-points, spin-polarised): 53 to 61 min each on 32 vCPUs (Intel Xeon).", "PBEsol+U single point, 2 runs (24 atoms, 4 k-points, spin-polarised): 50 s to 11 min each on 4 vCPUs (Intel Xeon).", "PBEsol+U search for the lowest filling of the orbitals (24 atoms, 4 k-points, spin-polarised, light settings): 14 min on 4 vCPUs (Intel Xeon).", "Together these used 63 vCPU-hours."]}}